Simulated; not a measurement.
{"formula": "Y2PdAu8", "space_group": "Immm", "property": "orbital make-up of the electronic states", "method": {"name": "r²SCAN, with Löwdin's projections of the states", "program": "our DFT code", "known_error": "In our tests on 61 crystals, our DFT code and VASP agreed within 0.05 eV on a centre and 1 point on a share nine times in ten, but another choice of orbitals often changes a share by 10 to 60% of itself, and typically moves a centre by 0.1 eV, or by 0.3 for an early metal's d and 0.7 for a metal's p."}, "notes": ["Our DFT code projects the states on free atoms' orbitals, made orthogonal by Löwdin's method, and our own script averages over energy, so counts and shares are approximate.", "A shell's centre is the mean energy of the middle 80% of its filled states, over all its element's atoms, and its marks are the means around their 10% and 90% points. Its count includes its share of the bonds, so a formally empty shell has one too.", "Energies are from the Fermi level, and states are counted down to −12 eV, or −17 for Y 4d. A shell may have gaps between its marks, so its centre is a mean and needn't be a level. Weight in a distant band can pull a mark far out, and the centre too.", "Densities of states are of both spins, and are converged to about 5%, except beside narrow peaks and in dips. Those at the Fermi level are averaged over about 0.1 eV, so beside a steep edge they take in its tail.", "The d shell of Y is wide enough to take in part of the neighbours' states, so its weight in the filled states and at the Fermi level can be too high.", "These states are calculated without spin–orbit coupling, which would split Au 5d."], "caution": "Some of these results are doubtful; see the notes after them.", "values": {"filled_shells": {"Y 4d": {"electrons_per_atom": 2.2, "centre_eV": -3.27, "lower_mark_eV": -6.2, "upper_mark_eV": -0.4}, "Pd 4d": {"electrons_per_atom": 9.4, "centre_eV": -2.38, "lower_mark_eV": -5.3, "upper_mark_eV": -1.2}, "Au 5d": {"electrons_per_atom": 9.7, "centre_eV": -4.49, "lower_mark_eV": -6.0, "upper_mark_eV": -2.8}}, "states_at_the_fermi_level_per_eV_per_atom": 0.38, "mean_states_per_eV_per_atom_in_ranges_from_the_fermi_level": {"−1.5 to 0 eV": 0.39, "−0.3 to 0 eV": 0.4, "0 to 0.3 eV": 0.42, "0 to 1.5 eV": 0.36}, "shares_at_the_fermi_level_percent": {"Y 4d": 33, "Au 5d": 13, "Pd 4d": 9, "the rest": 45}, "states_at_the_fermi_level_per_eV_per_atom_of_its_element": {"Y 4d": 0.69, "Pd 4d": 0.39, "Au 5d": 0.07}}, "structure": {"cell": {"a": 4.902, "b": 6.799, "c": 12.936}, "sites": [["Y", "4i", 0, 0, 0.294], ["Pd", "2a", 0, 0, 0], ["Au", "4h", 0, 0.2179, 0.5], ["Au", "4j", 0.5, 0, 0.1626], ["Au", "8l", 0, 0.2968, 0.1284]], "relaxed_in": "r²SCAN", "starting_structure": "a calculated one from the Alexandria database"}, "ground_state": {"method": "r²SCAN", "program": "our DFT code", "energy_above_hull_meV_per_atom": 87, "magnetic_order": "none"}, "notes_on_the_results": {"notes": ["Within 1.5 eV of the Fermi level the density of states, per eV and atom and averaged over about 0.1 eV, is highest (0.66) at the lower end of that range. Within 1.5 eV of the Fermi level it is lowest (0.27) at −0.65 eV.", "The rest of the states lies in shells that aren't named, such as most elements' outer s, or in no orbital, as between the atoms. At the Fermi level it is so large that the named shells are a poor description. Most metals' empty p shells aren't projected on, so their neighbours' counts and shares take in part of that weight.", "The remaining notes are on the crystal's structure and ground state.", "The crystal's relaxation began in space group C2/m with 11 atoms in the primitive cell, and ended within 0.03 Å of the higher symmetry of space group Immm."]}, "run_times": {"this_property": ["Our DFT code, r²SCAN single point with density of states (11 atoms, 384 k-points, 2,156-point k-mesh for the density of states): 1.8 min on 16 vCPUs (Intel Xeon)."]}}